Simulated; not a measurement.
{"step": "Mo(CH3C(CH2)(CH3)N)* → Mo* + CH3C(CH2)(CH3)N*", "face": "Mo₃Si(110)", "about": "Part of a network of reactions for the thermal atomic layer deposition of Mo3Si on itself. The slab was cut from the crystal at rev-vdW-DF2's lattice (a = 4.891 Å), and is 6.7 Å thick, with its lowest 44% of atoms held and Si outermost. In rev-vdW-DF2 it had the lowest surface energy of 15 endings of 5 low-index faces that aren't polar, each in its smallest cell, at chemical potentials midway between those of the film's equilibria with its two neighbouring solids. In rev-vdW-DF2's tests of this slab with Cl, CO and an adatom, a finer k-mesh than the energies' moved an energy of adsorption by up to 0.008 eV (0.5%), a wider cell (where the site was the same) by 0.005 eV (0.3%), and more held layers by 0.05 eV (3.1%), where the percentages are of those energies' mean size.", "method": "Plane-wave PAW DFT in our DFT code. rev-vdW-DF2 made the structures and vibrations, from starts that learned potentials proposed, and r²SCAN+rVV10, optB88-vdW and RPBE are single points on those structures. optB88-vdW is close kin to rev-vdW-DF2, so their agreement shows little, and RPBE has no dispersion, so it binds large fragments too weakly. A star marks what is adsorbed. Each fragment is alone in its cell on a clean face, where a film that grows is crowded and rough. Energies are electronic, with no zero-point energy unless they say so. The slab is Mo48Si24, with its lowest 32 atoms held, in a cell of 1.35 nm² by 25 Å, with a dipole correction. Its k-mesh is 2×2 shifted for structures and 3×3 shifted for energies, which are extrapolated from a Gaussian smearing of 0.2 eV. Each energy had a search for lower electronic states. rev-vdW-DF2's also tested for a magnet, and the other methods have spin only where it found one. Wavenumbers are with the slab held still, so by the reduced mass the stretch of a bond to one of its atoms is too low, by up to about half where that atom is much the lighter. Reactants and products are each at their lowest found, and apart, from runs that aren't among those timed here. Atoms count as bonded within 1.22 times the sum of their covalent radii plus 0.1 Å, and hollows of different stacking aren't told apart.", "search": "The learned potential PET-MAD began 18 scans and 40 guesses with the bonds half made, and refined the lowest, which it also tried at 24 other places. Another learned potential climbed from 32 copies of the lowest tops. DFT tried 2 of the lowest paths, and a lower one may exist. Moves between sites and conformers are taken to be faster than the step. One calculator jumped between all these structures, which is the likely cause of any warning on its trajectory's energy.", "known_errors": ["Against 15 barriers of small molecules on Ru, Rh, Ir and NiAl, derived from measurements (three are those of functionals that match molecular beams, one of them RPBE), the mean absolute error was 0.41 eV (46% of the mean size) in rev-vdW-DF2, 0.50 (55%) in r²SCAN+rVV10, 0.35 (39%) in optB88-vdW and 0.16 (18%) in RPBE. On average rev-vdW-DF2 put the 7 from the gas 0.56 eV (77%) too low, the 5 splittings on the surface 0.29 eV (31%) too low and the 3 recombinations 0.28 eV (22%) too high. In rev-vdW-DF2, 29 differences between them of over 0.2 eV (0.87 on average) were 58% off, and 86% had the right sign. So rev-vdW-DF2 missed our pass mark (0.2 eV and 25%, with differences under 50% off and 85% right in sign). RPBE met it. Trends between faces are barely tested. No measured case had a halogen, a precursor or a large ligand, or was on Mo or a silicide.", "In all 26 whole reactions that were checked against tabulated enthalpies (of metal halides, carbonyls and RuO₄), all four methods put the way from the gaseous precursor to the film too far uphill, by a mean 1.6 to 1.9 eV a molecule (47% to 57% of the mean size). Their spread doesn't show this error, and how it's shared among the steps is unknown.", "A random 162 steps were searched again on PET-MAD alone, about three times as hard and from another seed. In rev-vdW-DF2 its top was over 0.1 eV lower (about 14% of a typical barrier) in 24, and that much higher in 11. Only 10 of the lower ones were converged saddles that lead to the products, and those were at most 0.5 eV lower.", "As a test of the program alone, VASP made r²SCAN+rVV10 single points on the same structures for 1099 steps of smaller fragments without spin. Its barriers differed from our DFT code's by a mean 0.004 eV (0.6% of their mean size), and by at most 0.03."], "top_above_the_reactants_eV": {"rev-vdW-DF2": 0.8, "r²SCAN+rVV10": 0.94, "optB88-vdW": 0.72, "RPBE": 0.74, "range": "0.22 eV, 27% of their mean size (0.22 eV without RPBE)"}, "reaction_energy_eV": {"rev-vdW-DF2": 0.16, "r²SCAN+rVV10": 0.3, "optB88-vdW": 0.12, "RPBE": 0.05, "range": "0.25 eV, 159% of their mean size (0.18 eV without RPBE)", "signs": "agree"}, "rates": {"about": "By transition-state theory, at kT/h over the highest in free energy of the top and the two sides, with no tunnelling, diffusion or count of equivalent paths. Where two fragments meet, a constant is per site, and is to be multiplied by both coverages. The adsorbate's atoms vibrate harmonically on a rigid slab, with imaginary modes and those under 50 cm⁻¹ raised to that, which understates the entropy of what is loosely bound.", "°C": [200, 300, 400], "forward": {"rev-vdW-DF2_zero_point_change_to_the_top_eV": 0.02, "rev-vdW-DF2_prefactor_over_the_top_at_300_°C_per_s": "8.5e+12", "log10_rate_constant_per_s": {"rev-vdW-DF2": [4.2, 5.8, 6.9], "r²SCAN+rVV10": [2.7, 4.5, 5.8], "optB88-vdW": [5.0, 6.4, 7.4], "RPBE": [4.9, 6.3, 7.3], "range": [2.3, 1.9, 1.6], "range_without_RPBE": [2.3, 1.9, 1.6]}}, "backward": {"rev-vdW-DF2_zero_point_change_to_the_top_eV": -0.01, "rev-vdW-DF2_prefactor_over_the_top_at_300_°C_per_s": "2.0e+12", "log10_rate_constant_per_s": {"rev-vdW-DF2": [5.6, 6.8, 7.6], "r²SCAN+rVV10": [5.6, 6.8, 7.6], "optB88-vdW": [6.0, 7.1, 7.9], "RPBE": [5.1, 6.3, 7.2], "range": [0.9, 0.8, 0.7], "range_without_RPBE": [0.4, 0.3, 0.3]}}}, "in_rev-vdW-DF2": {"apart": {"Mo(CH3C(CH2)(CH3)N)*": "Mo to 3 Mo and 2 Si; C to 1 Mo and 1 Si; H to 1 Mo; N to 1 Mo and 1 Si", "Mo*": "Mo to 3 Mo and 3 Si", "CH3C(CH2)(CH3)N*": "C to 1 Si; N to 2 Mo and 1 Si"}, "along_the_path": {"before": {"eV_against_the_top_on_the_structures_mesh": -0.18, "parting_Mo1–C10_Å": 2.99, "bonded": "Mo to 3 Mo and 3 Si; C to 1 Si; N to 2 Mo and 1 Si"}, "top": {"eV_against_the_top_on_the_structures_mesh": 0.0, "parting_Mo1–C10_Å": 3.67, "bonded": "Mo to 5 Mo and 2 Si; C to 1 Si; N to 2 Mo and 1 Si"}, "after": {"eV_against_the_top_on_the_structures_mesh": -0.59, "parting_Mo1–C10_Å": 4.76, "bonded": "Mo to 3 Mo and 3 Si; C to 1 Si; N to 2 Mo and 1 Si"}}, "at_the_top": {"bonds_to_the_slab_Å": {"Mo1–Mo(s)": [2.35, 2.89, 3.18, 3.18, 3.38], "Mo1–Si(s)": [2.44, 2.44], "C2–Si(s)": [1.95], "N14–Si(s)": [1.8], "N14–Mo(s)": [2.14, 2.21]}, "own_bonds_Å": {"C2–C5": 1.56, "C5–C6": 1.53, "C5–C10": 1.53, "C5–N14": 1.49}, "bader_charge_e": -1.65, "bader_charges_e": {"Mo1": 0.1, "C2": -0.61, "C5": 0.34, "C6": 0.02, "C10": 0.01, "N14": -1.51}, "work_function_eV": {"clean": 4.7, "with_it": 4.11}, "d_band_centre_of_the_bonded_atoms_when_clean_eV": -0.34, "largest_move_of_a_slab_atom_Å": 0.23, "wavenumbers_cm-1": "31 60 99 152 192 202 214 235 262 296 356 378 437 498 551 633 688 782 901 903 945 982 1028 1076 1143 1168 1210 1329 1357 1398 1418 1423 1437 1441 2889 2925 2937 2964 2985 2993 3004 3014", "structure_Å": "Mo1 0.00 0.00 0.71; C2 3.90 3.11 2.00; H3 3.07 3.61 2.53; H4 4.83 3.54 2.39; C5 3.85 1.56 2.22; C6 5.12 1.09 2.95; H7 6.02 1.40 2.41; H8 5.15 1.53 3.96; H9 5.13 0.00 3.04; C10 2.62 1.15 3.02; H11 2.58 0.05 3.12; H12 1.70 1.49 2.51; H13 2.64 1.59 4.03; N14 3.80 0.92 0.87; Mo(s) -2.18 1.40 -1.47; Mo(s) 1.84 -1.42 -1.46; Mo(s) -0.18 -0.02 -1.63; Mo(s) 2.25 1.27 -0.57; Mo(s) -2.59 -1.32 -0.56; Si(s) -0.10 2.36 0.13; Si(s) -0.24 -2.36 0.14; Si(s) 3.76 3.58 0.11; Mo(s) 5.33 1.50 -0.62; Si(s) 3.92 -0.72 0.13"}}, "doubts": ["Some of these results are doubtful; see the notes after them."], "notes_on_the_results": {"doubts": ["On a rigid slab the saddle has no imaginary mode, so its lowest one is left out of the rates."]}, "run_times": ["a search for a fragment's poses with the learned potential PET-MAD (86 atoms): 513 s on 16 vCPUs (AMD EPYC).", "a search for a step's saddles with the learned potential PET-MAD (86 atoms): 1,213 s on 16 vCPUs (AMD EPYC).", "rev-vdW-DF2 search for a saddle and its ends in our DFT code, with the learned potential PET-MAD choosing the steps, 3 runs (86 atoms): 552 to 1,819 s each on 16 vCPUs (AMD EPYC, Intel Xeon).", "rev-vdW-DF2 relaxation of a slab in our DFT code (72 atoms): 31 s on 16 vCPUs (AMD EPYC).", "rev-vdW-DF2 single point on a slab in our DFT code, with a search for lower electronic states, 3 runs (72 to 86 atoms): 15 to 298 s each on 16 vCPUs (AMD EPYC).", "r²SCAN+rVV10 single point on a slab in our DFT code, with a search for lower electronic states, 2 runs (72 to 86 atoms): 108 to 201 s each on 16 vCPUs (AMD EPYC).", "optB88-vdW single point on a slab in our DFT code, with a search for lower electronic states, 2 runs (72 to 86 atoms): 43 to 121 s each on 16 vCPUs (AMD EPYC, Intel Xeon).", "RPBE single point on a slab in our DFT code, with a search for lower electronic states, 2 runs (72 to 86 atoms): 35 to 112 s each on 16 vCPUs (AMD EPYC, Intel Xeon).", "searches for saddles and their ends with a learned potential, and not DFT (86 atoms): 28 s on one shared H100.", "rev-vdW-DF2 force constants of an adsorbate by finite differences in our DFT code, 3 runs (86 atoms): 446 to 487 s each on 16 vCPUs (AMD EPYC)."]}